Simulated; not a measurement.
{"formula": "Ag2ZnSnS4", "space_group": "I-42m", "property": "point defect", "of": {"defect": "N on S's site"}, "method": {"name": "HSE06 supercell at one k-point, with the atoms held where r²SCAN left them after a search in PBEsol, and corrected for its size", "program": "VASP 6.6.1, with our DFT code for the band gap and the permittivities, and pydefect 0.10.1 for the correction", "known_error": "Only two deep acceptors' levels were checked, which were 0.06 and 0.13 eV deeper than measured."}, "notes": ["Charges from +1 to −1 were calculated, in a supercell of 48 atoms whose images lie 10.6 Å apart. There, at one mean-value k-point, away from Γ, VASP relaxed seven defect structures with PBEsol, and then, with r²SCAN, the best at each charge that the defect held. A relaxation stops, often at its first step in the second functional, once it is predicted to gain under 4 meV more in the first or 8 meV in the second, and that gain is counted. One that runs out of steps may have up to 50 meV left. The size correction (after Kumagai and Oba) uses a static permittivity of 8.8 to 10.3 by axis.", "Only the nearest neighbours are listed, so longer bonds may be left out.", "The remaining notes are on the crystal's structure and ground state.", "A real form can lie above another if it is made at high pressure or temperature. DFT can also misrank two forms, as r²SCAN puts rutile above anatase, and hcp Co above bcc.", "r²SCAN puts Cu's and Ag's filled d levels too high, so such a compound's gap is typically 0.6 to 1.1 eV too narrow, and can close."], "caution": "The crystal's structure or ground state is in some doubt; see the notes after the results.", "values": {"host_band_gap_eV": 1.34, "stable_charges": [0, -1], "transition_levels": [{"charges": "0/-1", "above_valence_band_eV": 0.69, "below_conduction_band_eV": 0.65}]}, "structure": {"cell": {"a": 5.482, "c": 12.202}, "sites": [["Ag", "4d", 0, 0.5, 0.25], ["Zn", "2a", 0, 0, 0], ["Sn", "2b", 0, 0, 0.5], ["S", "8i", 0.2442, 0.2442, 0.1145]], "relaxed_in": "r²SCAN", "starting_structure": "a calculated one from the Materials Project"}, "ground_state": {"method": "r²SCAN", "program": "our DFT code", "energy_above_hull_meV_per_atom": 20, "magnetic_order": "none"}, "notes_on_the_results": {"notes": ["VASP then ran HSE06 on three of the defect's structures and on the perfect cell, with the atoms held. Those are the states that were stable in r²SCAN or might become so, and the hybrid hasn't tested any other charge. The valence-band top is the perfect cell's highest level, moved by r²SCAN's step from its k-point to the true top, and the gap of 1.3 eV is HSE06's by our DFT code. These values leave out spin–orbit coupling, which narrows the ground state's gap by 0.02 eV.", "As the Fermi level rises through the gap, the defect's charge goes from 0 to −1. (0/−1) lies 0.69 eV above the valence-band top and 0.65 eV below the conduction-band bottom. No positive state was found to be stable in the gap.", "Counting from the valence-band top, the study from r²SCAN's energies, in the same gap, has (0/−1) at 0.84 eV.", "At a charge of −1, it has 1 Zn at 1.94 Å, 1 Sn at 2.00 Å and 2 Ag at 2.23 Å, where S had 1 Zn at 2.35 Å, 1 Sn at 2.43 Å and 2 Ag at 2.55 Å. At a charge of 0, with one unpaired electron and 47% of the atoms' spin on one N, it has 1 Zn at 2.00 Å, 1 Sn at 2.07 Å and 2 Ag at 2.17 Å, where S had 1 Zn at 2.35 Å, 1 Sn at 2.43 Å and 2 Ag at 2.55 Å, and lies 0.3 Å off the site.", "The remaining notes are on the crystal's structure and ground state.", "The crystal lies 20 meV per atom above another structure of this formula, one from Alexandria in space group I-4."]}, "run_times": {"this_property": ["Our DFT code, HSE06 single point with band energies (8 atoms, 75 k-points, bands at 1 k-point): 33 s on 16 vCPUs (AMD EPYC).", "Our DFT code, r²SCAN single point with band energies (8 atoms, 147 k-points, bands at 4 k-points): 6 s on 4 vCPUs (AMD EPYC).", "Our DFT code, r²SCAN DFPT Γ-point phonons, permittivity and Born charges with their ground state (8 atoms, 200 k-points, 600-point k-mesh for the density and further k-points of its own for the field's response): 5.3 min on 4 vCPUs (Intel Xeon 6975P-C).", "pydefect, finite-size charge corrections, 12 runs: 2 to 4 s each on 4 vCPUs (AMD EPYC), summing to 31 s.", "Its runs, timed or not, include those on the perfect crystal, and the semilocal search for the defect's structures."]}}